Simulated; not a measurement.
{"formula": "BiSBr", "space_group": "Pnma", "property": "band gap under pressure", "method": {"name": "r²SCAN+rVV10, from cells of slightly less and more volume with the shape and atoms relaxed, at 0 K", "program": "dft", "known_error": "In our tests of r²SCAN on nine mostly stiff crystals without moments, the gap's dE/d ln V was on average 1.0 eV from the measured one and its dE/dP 7 meV per GPa, though a soft crystal's error per GPa can be many times that."}, "notes": ["Its molecules, chains or layers are only weakly bound to one another, so the modulus, and any slope per GPa, is rough.", "The slopes leave out spin–orbit coupling, which can change them.", "The remaining notes are on the crystal's structure and ground state.", "Without spin–orbit coupling, the gap in r²SCAN+rVV10 of a compound of Pb, Bi or Po can be far wider than the real one, as it is in PbTe and Bi₂Te₃.", "With spin–orbit coupling a gap in r²SCAN+rVV10 is usually too narrow, so it needn't be nearer the real one than the gap without."], "caution": "Some of these results are doubtful; see the notes after them.", "structure": {"cell": {"a": 8.23, "b": 4.06, "c": 9.821}, "sites": [["Bi", "4c", 0.1366, 0.25, 0.132], ["S", "4c", 0.3344, 0.25, 0.4483], ["Br", "4c", 0.0106, 0.25, 0.6742]], "relaxed_in": "r²SCAN+rVV10", "starting_structure": "a calculated one from the Materials Project"}, "values": {"gap_slope_with_pressure_meV_per_GPa": -43.1, "gap_slope_with_log_volume_eV": 1.07, "least_direct_gap_slope_with_log_volume_eV": 0.06, "hydrostatic_bulk_modulus_GPa": 24.7}, "ground_state": {"method": "r²SCAN+rVV10", "program": "dft", "energy_above_hull_meV_per_atom": 0, "band_gap_eV": 2.27, "band_gap_with_spin_orbit_eV": 1.67, "magnetic_order": "none"}, "notes_on_the_results": {"notes": ["With 2% less and more volume (steps of 0.02 in ln V), and the shape and atoms relaxed, the pressure changes by +0.54 and −0.45 GPa, which is a bulk modulus of 24.7 GPa. Each 1% of volume changes a by 0.38%, b by 0.12% and c by 0.49%.", "The r²SCAN+rVV10 gap changes by −23 meV when squeezed and by +19 meV when stretched, so dE/d ln V is 1.07 eV and dE/dP is −43.1 meV per GPa.", "The least direct gap changes by −2 meV when squeezed and by +1 meV when stretched, so its dE/d ln V is 0.06 eV and its dE/dP is −2.3 meV per GPa.", "A slope of under 1 eV in the volume is within the method's error, so even its sign is unsure."]}, "run_times": {"this_property": ["r²SCAN+rVV10 relaxation in a fixed cell, 8 runs (12 atoms, 126 k-points): from 11 s (3 steps) to 23 s (7 steps) on 16 vCPUs (AMD EPYC), summing to 2.1 min.", "r²SCAN+rVV10 single point with band energies, 3 runs (12 atoms, 36 k-points, bands at 44 k-points): 7 to 8 s each on 16 vCPUs (AMD EPYC), summing to 23 s.", "Together these used 40 vCPU-minutes."]}}